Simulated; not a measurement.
{"material": "Zr₂Cu on β-Ga₂O₃(001)", "family": "contacts to zinc oxide and gallium oxide", "design": {"semiconductor": "beta-Ga2O3", "face": "(001)", "contact": "Zr2Cu"}, "name": "Zr₂Cu on β-Ga₂O₃(001)", "semiconductor": "beta-Ga2O3", "semiconductor_face": "(001)", "contact": "Zr2Cu", "contact_structure": "relaxed from COD 1524981", "contact_space_group": "I4/mmm", "spin": "none, so any magnetic order is left out", "terminating_element": null, "segregated_element": null, "method": "Periodic cells of alternating semiconductor and contact, each with two interfaces and its own orientation of the contact, which takes the strain. The learned potential PET-MAD chose each cell's endings and arrangement. The DFT code then relaxed all but the semiconductor's middle in r²SCAN (PAW, 480 eV). A barrier joins r²SCAN's Fermi level to the bulk's HSE06 band edges through the electrostatic potential in that middle. It and the interface energy are means of the cell's two interfaces. The interface energy is against the bulk semiconductor and the strained contact, whose strain energy is the learned potential's, at the chemical potentials given, which are in the middle of any range that is left free, and against the pure element for any added atoms. That with no reservoir has each cell at the potentials that favour it least, of those that the two crystals allow. A relaxation has settled once its forces are under 0.12 eV/Å and the next step promises under 0.03 eV, or once they are under 0.35 eV/Å and two steps have gained under 0.03 eV.", "check_against_measurements": {"summary": "This method failed its comparison with measurements on such contacts. Against published electron barriers of 28 contacts on ZnO and β-Ga₂O₃, it was 0.57 eV off (root mean square), and 0.28 eV too low on average. The difference between two contacts was 0.75 eV off, which is worse than the 0.25 eV of predicting none, as it makes barriers vary with the metal far more than measured ones do. Compounds and interface energies are unchecked. That comparison came before the search was made to favour stoichiometric faces, and a rerun of most of its cases was still worse than predicting none. The calculated gaps of ZnO and β-Ga₂O₃ are only 2.50 and 4.19 eV, against a measured 3.35 (as quoted in Allen's thesis, University of Canterbury, 2008) and 4.88 (as quoted by Mock et al., Physical Review B 96, 245205, 2017), so hole barriers are probably too low. So these values are this method's, and aren't known to be a real contact's.", "properties": {}}, "notes": ["every interface is clean and at 0 K; the search lets the outer 3 to 4 Å of each crystal mix, which for a reactive metal can take up most or all of the contact, as that may be only 11 Å thick", "the search is short and can miss the lowest arrangement, and the barriers have no image lowering or band bending", "the k-mesh is shifted to leave out the zone's centre, so states at a band's very edge aren't sampled; a negative barrier means that the Fermi level lies in the band, and its size is rough", "in choosing the cells, any more or less O than a stoichiometric face has was priced at whichever end of the semiconductor's range of chemical potentials favours it least"], "caution": "Some of these results are doubtful; see the notes after them.", "electron_barrier_eV": -0.13, "hole_barrier_eV": 4.32, "hse06_band_gap_eV": 4.19, "interface_energy_J_per_m2": -4.04, "interface_energy_with_no_reservoir_J_per_m2": -1.7, "values_are": "means over the cells", "cells_without_a_result": 0, "barrier_standard_error_eV": 0.19, "barrier_standard_error_is": "from the 0.27 eV by which such a contact's cells usually scatter", "chemical_potentials_against_the_elements_eV": {"Ga": -2.61, "O": -1.74, "Zr": -0.1, "Cu": -0.2}, "cells": [{"contact_face": "(101)", "contact_strains_percent": [5.2, -5.6], "area_angstrom2": 37.2, "formula": "Cu8Ga32O54Zr21", "electron_barrier_eV": -0.14, "hole_barrier_eV": 4.32, "interface_energy_J_per_m2": -4.21, "rough_electron_barriers_at_the_semiconductors_upper_and_lower_faces_from_the_field_in_its_middle_eV": [-0.05, -0.22], "k_mesh": [4, 4, 1], "largest_force_eV_per_angstrom": 0.155, "relaxation_settled": true, "thickest_mixed_layer_angstrom": 2.4, "contact_atoms": 29, "contact_atoms_over_3.6_angstrom_from_the_semiconductors": 15, "structure_from_the_learned_potential": {"lattice_angstrom": [[-6.077, 0.0, 0.0], [1.519, -6.128, 0.0], [2.67, -2.813, 39.05]], "species": ["Zr", "Zr", "Cu", "Cu", "Zr", "Zr", "O", "Zr", "Zr", "O", "O", "O", "O", "Ga", "Ga", "O", "O", "Ga", "Ga", "O", "O", "O", "O", "Ga", "Ga", "O", "O", "Ga", "Ga", "O", "O", "O", "O", "Ga", "Ga", "O", "O", "Ga", "Ga", "O", "O", "O", "O", "Ga", "Ga", "O", "O", "Ga", "Ga", "O", "O", "O", "O", "Ga", "Ga", "O", "O", "Ga", "Ga", "O", "O", "O", "O", "Ga", "Ga", "O", "O", "Ga", "Ga", "O", "O", "O", "O", "Ga", "Ga", "O", "O", "Ga", "Ga", "O", "O", "O", "O", "Ga", "Ga", "O", "Ga", "Ga", "Zr", "O", "O", "O", "O", "O", "Zr", "Zr", "O", "Zr", "Zr", "Cu", "Cu", "Zr", "Zr", "Zr", "Zr", "Cu", "Cu", "Zr", "Zr", "Zr", "Zr", "Cu", "Cu", "Zr", "Zr"], "cartesian_positions_angstrom": [[-3.024, -5.099, -15.312], [0.001, -5.182, -15.318], [-3.121, -1.301, -14.902], [0.116, -1.281, -14.882], [-1.49, -2.95, -13.306], [-4.55, -3.021, -13.273], [-0.007, -4.644, -13.124], [-1.512, -6.128, -12.461], [1.49, -6.162, -12.445], [-3.039, -2.137, -11.942], [0.024, -2.14, -11.879], [-3.038, -6.073, -10.822], [-0.006, -6.051, -10.758], [-3.036, -2.754, -10.173], [0.003, -2.774, -10.133], [-1.525, -3.812, -10.071], [-4.547, -3.816, -10.077], [-1.521, -5.685, -9.476], [-4.558, -5.685, -9.473], [-3.044, -1.449, -8.864], [0.003, -1.446, -8.848], [-3.037, -5.5, -8.17], [-0.0, -5.501, -8.153], [-4.557, -1.298, -7.413], [-1.519, -1.292, -7.41], [-1.518, -3.212, -7.226], [-4.558, -3.217, -7.227], [-3.038, -4.175, -6.804], [-0.001, -4.175, -6.798], [0.002, -0.933, -6.29], [-3.04, -0.935, -6.293], [-3.039, -4.647, -5.063], [-0.001, -4.649, -5.058], [0.0, -1.377, -4.484], [-3.038, -1.377, -4.484], [-4.557, -2.371, -4.196], [-1.519, -2.371, -4.196], [-4.557, -4.28, -3.866], [-1.519, -4.28, -3.866], [0.0, -0.043, -3.178], [-3.038, -0.043, -3.178], [-3.038, -4.115, -2.462], [0.0, -4.115, -2.462], [-3.038, -6.005, -1.775], [0.0, -6.005, -1.775], [-4.557, -1.787, -1.445], [-1.519, -1.787, -1.445], [-3.038, -2.78, -1.156], [0.0, -2.78, -1.156], [-4.557, -5.652, -0.616], [-1.519, -5.652, -0.616], [-3.038, -3.248, 0.616], [0.0, -3.248, 0.616], [-4.557, -6.119, 1.156], [-1.519, -6.119, 1.156], [-4.557, -0.985, 1.445], [-1.519, -0.985, 1.445], [-4.557, -2.894, 1.775], [-1.519, -2.894, 1.775], [-4.557, -4.785, 2.462], [-1.519, -4.785, 2.462], [-3.038, -2.729, 3.178], [0.0, -2.729, 3.178], [-3.038, -4.619, 3.866], [0.0, -4.619, 3.866], [-4.557, -0.401, 4.196], [-1.519, -0.401, 4.196], [-3.038, -1.394, 4.484], [0.0, -1.394, 4.484], [-4.56, -4.274, 5.07], [-1.524, -4.259, 5.052], [-3.046, -1.785, 6.3], [0.015, -1.734, 6.312], [-4.603, -4.815, 6.787], [-1.518, -4.765, 6.778], [-0.04, -5.72, 7.242], [-3.046, -5.629, 7.359], [-4.566, -1.446, 7.438], [-1.518, -1.472, 7.478], [-1.447, -3.378, 8.05], [-4.664, -3.45, 8.107], [-3.196, -1.539, 8.848], [-0.167, -1.308, 8.98], [-3.037, -3.466, 9.145], [0.052, -3.187, 9.474], [-0.25, -4.894, 10.211], [-3.63, -1.141, 10.651], [-2.184, -4.924, 10.802], [-0.426, -0.276, 10.986], [-5.082, -2.334, 11.052], [-1.909, -1.726, 11.246], [1.183, -4.715, 12.547], [-1.857, -4.545, 12.637], [-0.316, -0.944, 13.129], [-4.926, -2.723, 13.193], [-1.892, -2.58, 13.286], [-3.422, -0.987, 13.426], [-3.388, -5.597, 13.877], [-0.35, -5.578, 13.912], [-3.446, -1.56, 15.542], [-0.319, -1.569, 15.598], [-4.919, -3.838, 16.26], [-1.874, -3.78, 16.303], [-1.881, -0.21, 17.347], [-4.914, -0.183, 17.366], [-3.433, -2.444, 18.246], [-0.319, -2.435, 18.244], [-1.876, -4.539, 19.487], [1.16, -4.547, 19.501], [-1.871, -1.16, 20.359], [-4.92, -1.179, 20.373], [-3.351, -3.173, 21.713], [-0.401, -3.195, 21.699], [-1.882, -5.54, 22.412], [1.169, -5.459, 22.45]]}, "structure_relaxed_in_r2scan": {"lattice_angstrom": [[-6.077, 0.0, 0.0], [1.519, -6.128, 0.0], [2.802, -2.621, 38.898]], "species": ["Zr", "Zr", "Cu", "Cu", "Zr", "Zr", "O", "Zr", "Zr", "O", "O", "O", "O", "Ga", "Ga", "O", "O", "Ga", "Ga", "O", "O", "O", "O", "Ga", "Ga", "O", "O", "Ga", "Ga", "O", "O", "O", "O", "Ga", "Ga", "O", "O", "Ga", "Ga", "O", "O", "O", "O", "Ga", "Ga", "O", "O", "Ga", "Ga", "O", "O", "O", "O", "Ga", "Ga", "O", "O", "Ga", "Ga", "O", "O", "O", "O", "Ga", "Ga", "O", "O", "Ga", "Ga", "O", "O", "O", "O", "Ga", "Ga", "O", "O", "Ga", "Ga", "O", "O", "O", "O", "Ga", "Ga", "O", "Ga", "Ga", "Zr", "O", "O", "O", "O", "O", "Zr", "Zr", "O", "Zr", "Zr", "Cu", "Cu", "Zr", "Zr", "Zr", "Zr", "Cu", "Cu", "Zr", "Zr", "Zr", "Zr", "Cu", "Cu", "Zr", "Zr"], "cartesian_positions_angstrom": [[-3.013, -5.023, -15.305], [0.018, -5.251, -15.277], [-3.203, -1.296, -14.924], [0.23, -1.245, -14.888], [-1.475, -2.862, -13.425], [-4.56, -3.032, -13.285], [-0.024, -4.606, -13.11], [-1.509, -6.153, -12.513], [1.472, -6.189, -12.495], [-3.037, -2.161, -11.934], [0.017, -2.16, -11.855], [-3.036, -6.038, -10.735], [-0.006, -6.008, -10.699], [-3.033, -2.743, -10.172], [0.0, -2.766, -10.125], [-1.527, -3.777, -9.952], [-4.544, -3.781, -9.971], [-1.524, -5.676, -9.5], [-4.554, -5.677, -9.502], [-3.04, -1.446, -8.822], [0.003, -1.443, -8.808], [-3.038, -5.505, -8.119], [0.001, -5.501, -8.107], [-4.558, -1.276, -7.416], [-1.518, -1.272, -7.418], [-1.519, -3.189, -7.123], [-4.557, -3.193, -7.129], [-3.037, -4.173, -6.802], [-0.0, -4.173, -6.795], [0.001, -0.916, -6.259], [-3.038, -0.921, -6.263], [-3.038, -4.634, -5.031], [0.0, -4.635, -5.027], [0.0, -1.377, -4.484], [-3.038, -1.377, -4.484], [-4.557, -2.371, -4.196], [-1.519, -2.371, -4.196], [-4.557, -4.28, -3.866], [-1.519, -4.28, -3.866], [0.0, -0.043, -3.178], [-3.038, -0.043, -3.178], [-3.038, -4.115, -2.462], [0.0, -4.115, -2.462], [-3.038, -6.005, -1.775], [0.0, -6.005, -1.775], [-4.557, -1.787, -1.445], [-1.519, -1.787, -1.445], [-3.038, -2.78, -1.156], [0.0, -2.78, -1.156], [-4.557, -5.652, -0.616], [-1.519, -5.652, -0.616], [-3.038, -3.248, 0.616], [0.0, -3.248, 0.616], [-4.557, -6.119, 1.156], [-1.519, -6.119, 1.156], [-4.557, -0.985, 1.445], [-1.519, -0.985, 1.445], [-4.557, -2.894, 1.775], [-1.519, -2.894, 1.775], [-4.557, -4.785, 2.462], [-1.519, -4.785, 2.462], [-3.038, -2.729, 3.178], [0.0, -2.729, 3.178], [-3.038, -4.619, 3.866], [0.0, -4.619, 3.866], [-4.557, -0.401, 4.196], [-1.519, -0.401, 4.196], [-3.038, -1.394, 4.484], [0.0, -1.394, 4.484], [-4.56, -4.288, 5.033], [-1.519, -4.272, 5.015], [-3.054, -1.814, 6.259], [0.025, -1.795, 6.266], [-4.595, -4.776, 6.794], [-1.49, -4.768, 6.767], [-0.012, -5.754, 7.127], [-3.033, -5.647, 7.252], [-4.568, -1.467, 7.471], [-1.505, -1.509, 7.451], [-1.425, -3.398, 8.006], [-4.628, -3.434, 8.087], [-3.062, -1.574, 8.792], [-0.021, -1.258, 8.874], [-3.007, -3.555, 9.121], [0.077, -3.031, 9.625], [-0.097, -4.806, 10.117], [-3.18, -1.251, 10.674], [-1.973, -5.082, 10.721], [-0.338, -0.186, 10.937], [-4.764, -2.293, 10.993], [-1.429, -2.2, 10.991], [1.384, -4.728, 12.408], [-1.723, -4.602, 12.543], [-0.112, -0.982, 13.007], [-4.728, -2.759, 13.126], [-1.668, -2.648, 13.18], [-3.249, -1.053, 13.335], [-3.228, -5.633, 13.784], [-0.182, -5.662, 13.733], [-3.245, -1.542, 15.423], [-0.244, -1.568, 15.477], [-4.789, -3.841, 16.112], [-1.751, -3.819, 16.135], [-1.742, -0.116, 17.207], [-4.802, -0.158, 17.245], [-3.254, -2.343, 18.011], [-0.265, -2.374, 18.051], [-1.781, -4.472, 19.275], [1.265, -4.445, 19.289], [-1.716, -1.021, 20.166], [-4.775, -1.079, 20.21], [-3.146, -2.994, 21.573], [-0.32, -3.027, 21.559], [-1.753, -5.382, 22.181], [1.319, -5.283, 22.211]]}}, {"contact_face": "(101)", "contact_strains_percent": [1.6, -2.2], "area_angstrom2": 37.2, "formula": "Cu8Ga32O54Zr20", "electron_barrier_eV": -0.12, "hole_barrier_eV": 4.31, "interface_energy_J_per_m2": -3.88, "k_mesh": [4, 4, 1], "largest_force_eV_per_angstrom": 0.076, "relaxation_settled": true, "thickest_mixed_layer_angstrom": 0.6, "contact_atoms": 28, "contact_atoms_over_3.6_angstrom_from_the_semiconductors": 14, "structure_from_the_learned_potential": {"lattice_angstrom": [[-6.077, 0.0, 0.0], [1.519, -6.128, 0.0], [-0.923, 1.31, 38.421]], "species": ["Zr", "Zr", "Cu", "Cu", "Zr", "Zr", "O", "Zr", "Zr", "O", "O", "O", "O", "Ga", "Ga", "O", "O", "Ga", "Ga", "O", "O", "O", "O", "Ga", "Ga", "O", "O", "Ga", "Ga", "O", "O", "O", "O", "Ga", "Ga", "O", "O", "Ga", "Ga", "O", "O", "O", "O", "Ga", "Ga", "O", "O", "Ga", "Ga", "O", "O", "O", "O", "Ga", "Ga", "O", "O", "Ga", "Ga", "O", "O", "O", "O", "Ga", "Ga", "O", "O", "Ga", "Ga", "O", "O", "O", "O", "Ga", "Ga", "O", "O", "Ga", "Ga", "O", "O", "O", "O", "Ga", "Ga", "O", "O", "Ga", "Ga", "O", "O", "O", "O", "Zr", "Zr", "O", "Zr", "Zr", "Cu", "Cu", "Zr", "Zr", "Zr", "Zr", "Cu", "Cu", "Zr", "Zr", "Zr", "Zr", "Cu", "Cu", "Zr", "Zr"], "cartesian_positions_angstrom": [[-0.15, -1.608, -15.63], [0.182, -4.826, -15.439], [-2.828, -0.933, -14.881], [-3.065, -5.01, -14.327], [-4.57, -2.945, -13.278], [-1.497, -2.95, -13.282], [0.027, -4.607, -13.147], [-0.074, -0.097, -12.536], [-1.506, -6.115, -12.417], [-3.056, -2.114, -11.93], [0.001, -2.165, -11.86], [-3.058, -6.074, -10.833], [-0.0, -6.044, -10.78], [-3.045, -2.758, -10.165], [-0.003, -2.788, -10.112], [-1.536, -3.822, -10.073], [-4.55, -3.814, -10.047], [-4.552, -5.695, -9.506], [-1.524, -5.684, -9.458], [-3.042, -1.446, -8.866], [-0.004, -1.446, -8.848], [-3.04, -5.505, -8.169], [0.001, -5.501, -8.163], [-1.517, -1.29, -7.41], [-4.56, -1.294, -7.409], [-1.518, -3.214, -7.229], [-4.56, -3.212, -7.216], [-3.039, -4.175, -6.806], [-0.0, -4.18, -6.801], [0.0, -0.928, -6.288], [-3.038, -0.935, -6.294], [-3.038, -4.646, -5.064], [-0.002, -4.648, -5.059], [0.0, -1.377, -4.484], [-3.038, -1.377, -4.484], [-4.557, -2.371, -4.196], [-1.519, -2.371, -4.196], [-4.557, -4.28, -3.866], [-1.519, -4.28, -3.866], [0.0, -0.043, -3.178], [-3.038, -0.043, -3.178], [-3.038, -4.115, -2.462], [0.0, -4.115, -2.462], [-3.038, -6.005, -1.775], [0.0, -6.005, -1.775], [-4.557, -1.787, -1.445], [-1.519, -1.787, -1.445], [-3.038, -2.78, -1.156], [0.0, -2.78, -1.156], [-4.557, -5.652, -0.616], [-1.519, -5.652, -0.616], [-3.038, -3.248, 0.616], [0.0, -3.248, 0.616], [-4.557, -6.119, 1.156], [-1.519, -6.119, 1.156], [-4.557, -0.985, 1.445], [-1.519, -0.985, 1.445], [-4.557, -2.894, 1.775], [-1.519, -2.894, 1.775], [-4.557, -4.785, 2.462], [-1.519, -4.785, 2.462], [-3.038, -2.729, 3.178], [0.0, -2.729, 3.178], [-3.038, -4.619, 3.866], [0.0, -4.619, 3.866], [-4.557, -0.401, 4.196], [-1.519, -0.401, 4.196], [-3.038, -1.394, 4.484], [0.0, -1.394, 4.484], [-4.558, -4.256, 5.065], [-1.518, -4.253, 5.06], [-3.039, -1.844, 6.289], [-0.001, -1.839, 6.294], [-1.518, -4.718, 6.802], [-4.555, -4.723, 6.808], [-3.034, -5.688, 7.217], [-0.0, -5.686, 7.227], [-4.556, -1.479, 7.408], [-1.522, -1.482, 7.41], [-1.518, -3.396, 8.162], [-4.554, -3.392, 8.168], [-3.035, -1.324, 8.847], [0.003, -1.324, 8.865], [0.005, -3.212, 9.46], [-3.042, -3.202, 9.508], [-3.045, -5.083, 10.049], [0.017, -5.075, 10.068], [-3.034, 0.021, 10.106], [-6.07, -0.011, 10.162], [-1.514, -2.854, 10.783], [-4.539, -2.82, 10.832], [-3.028, -0.6, 11.854], [0.022, -0.654, 11.928], [-0.008, -2.781, 12.419], [-2.961, -2.664, 12.538], [-1.542, -4.285, 13.147], [-0.018, -5.944, 13.281], [-3.022, -5.946, 13.268], [-4.526, -3.889, 14.33], [-0.198, -1.836, 14.879], [-1.696, -4.069, 15.432], [-2.884, -1.169, 15.616], [-4.863, -3.188, 16.759], [-4.07, -6.042, 16.465], [-0.51, -5.42, 17.583], [-1.155, -1.996, 17.558], [-2.738, -4.199, 18.698], [-3.624, -1.212, 18.785], [0.305, -3.392, 19.723], [-0.332, -0.251, 19.628], [-1.284, -5.592, 20.858], [-1.929, -2.172, 20.825], [-3.65, -4.408, 21.663], [-4.442, -1.548, 21.952]]}, "structure_relaxed_in_r2scan": {"lattice_angstrom": [[-6.077, 0.0, 0.0], [1.519, -6.128, 0.0], [-1.236, 1.595, 38.392]], "species": ["Zr", "Zr", "Cu", "Cu", "Zr", "Zr", "O", "Zr", "Zr", "O", "O", "O", "O", "Ga", "Ga", "O", "O", "Ga", "Ga", "O", "O", "O", "O", "Ga", "Ga", "O", "O", "Ga", "Ga", "O", "O", "O", "O", "Ga", "Ga", "O", "O", "Ga", "Ga", "O", "O", "O", "O", "Ga", "Ga", "O", "O", "Ga", "Ga", "O", "O", "O", "O", "Ga", "Ga", "O", "O", "Ga", "Ga", "O", "O", "O", "O", "Ga", "Ga", "O", "O", "Ga", "Ga", "O", "O", "O", "O", "Ga", "Ga", "O", "O", "Ga", "Ga", "O", "O", "O", "O", "Ga", "Ga", "O", "O", "Ga", "Ga", "O", "O", "O", "O", "Zr", "Zr", "O", "Zr", "Zr", "Cu", "Cu", "Zr", "Zr", "Zr", "Zr", "Cu", "Cu", "Zr", "Zr", "Zr", "Zr", "Cu", "Cu", "Zr", "Zr"], "cartesian_positions_angstrom": [[0.122, -1.442, -15.511], [0.235, -4.846, -15.397], [-2.732, -1.016, -14.904], [-2.998, -5.048, -14.462], [-4.535, -2.97, -13.274], [-1.48, -2.956, -13.35], [0.046, -4.607, -13.141], [-0.049, -0.128, -12.568], [-1.486, -6.174, -12.526], [-3.02, -2.14, -11.913], [-0.002, -2.173, -11.829], [-3.032, -6.036, -10.755], [-0.013, -6.012, -10.717], [-3.039, -2.746, -10.159], [-0.002, -2.775, -10.104], [-1.533, -3.779, -9.946], [-4.546, -3.783, -9.96], [-4.554, -5.683, -9.536], [-1.528, -5.676, -9.509], [-3.039, -1.442, -8.823], [-0.001, -1.438, -8.806], [-3.039, -5.502, -8.126], [-0.002, -5.501, -8.118], [-1.519, -1.265, -7.416], [-4.558, -1.269, -7.416], [-1.518, -3.186, -7.119], [-4.56, -3.187, -7.122], [-3.038, -4.172, -6.807], [-0.001, -4.176, -6.799], [0.001, -0.912, -6.257], [-3.04, -0.914, -6.259], [-3.038, -4.628, -5.03], [-0.0, -4.632, -5.025], [0.0, -1.377, -4.484], [-3.038, -1.377, -4.484], [-4.557, -2.371, -4.196], [-1.519, -2.371, -4.196], [-4.557, -4.28, -3.866], [-1.519, -4.28, -3.866], [0.0, -0.043, -3.178], [-3.038, -0.043, -3.178], [-3.038, -4.115, -2.462], [0.0, -4.115, -2.462], [-3.038, -6.005, -1.775], [0.0, -6.005, -1.775], [-4.557, -1.787, -1.445], [-1.519, -1.787, -1.445], [-3.038, -2.78, -1.156], [0.0, -2.78, -1.156], [-4.557, -5.652, -0.616], [-1.519, -5.652, -0.616], [-3.038, -3.248, 0.616], [0.0, -3.248, 0.616], [-4.557, -6.119, 1.156], [-1.519, -6.119, 1.156], [-4.557, -0.985, 1.445], [-1.519, -0.985, 1.445], [-4.557, -2.894, 1.775], [-1.519, -2.894, 1.775], [-4.557, -4.785, 2.462], [-1.519, -4.785, 2.462], [-3.038, -2.729, 3.178], [0.0, -2.729, 3.178], [-3.038, -4.619, 3.866], [0.0, -4.619, 3.866], [-4.557, -0.401, 4.196], [-1.519, -0.401, 4.196], [-3.038, -1.394, 4.484], [0.0, -1.394, 4.484], [-4.557, -4.274, 5.029], [-1.518, -4.272, 5.025], [-3.036, -1.862, 6.256], [0.004, -1.855, 6.26], [-1.515, -4.73, 6.798], [-4.554, -4.732, 6.805], [-3.034, -5.718, 7.12], [0.003, -5.721, 7.118], [-4.551, -1.509, 7.417], [-1.516, -1.513, 7.418], [-1.512, -3.408, 8.118], [-4.55, -3.404, 8.125], [-3.03, -1.334, 8.807], [0.01, -1.328, 8.82], [0.018, -3.223, 9.508], [-3.032, -3.218, 9.534], [-3.038, -5.119, 9.957], [0.025, -5.121, 9.946], [-3.024, 0.001, 10.104], [-6.065, -0.027, 10.159], [-1.497, -2.892, 10.717], [-4.552, -2.866, 10.754], [-3.02, -0.604, 11.828], [-0.0, -0.637, 11.912], [-0.013, -2.731, 12.527], [-2.97, -2.65, 12.566], [-1.542, -4.3, 13.141], [-0.017, -5.951, 13.347], [-3.04, -5.937, 13.277], [-4.572, -3.863, 14.461], [-0.271, -1.764, 14.906], [-1.723, -4.063, 15.396], [-3.126, -1.335, 15.51], [-5.108, -3.175, 16.947], [-4.101, -5.956, 16.466], [-0.68, -5.578, 17.346], [-1.291, -1.838, 17.49], [-2.739, -4.123, 18.544], [-3.729, -1.173, 18.877], [0.03, -3.202, 19.844], [-0.5, -0.024, 19.517], [-1.425, -5.485, 20.897], [-2.031, -1.744, 21.041], [-3.68, -4.145, 21.44], [-4.691, -1.366, 21.929]]}}], "notes_on_the_results": {"notes": ["in cells 1 and 2 one or more of the contact's atoms have at least four O neighbours, as in their oxide, which the mixed layer's thickness can miss; the barrier is that of this reacted interface", "in cells 1 and 2 the two interfaces together hold much more O than the semiconductor's formula gives, as the search could add and remove atoms; a real contact with less O to draw on could have another barrier", "at electron barriers under 0.31 eV the Fermi level is inside r²SCAN's own conduction band, whose electrons may hold the barrier up", "in 1 of its 2 cells the two crystals have mixed, so the interface isn't abrupt: the barrier there is that of the mixed layer found, and not of the contact's own crystal and face, and the interface energy includes the heat of that reaction, as far as this thin cell and short search let it go", "the search could add or remove atoms at the chemical potentials given, as if from a reservoir, and the interface energy includes what that gained; had the two crystals been their only source, with pure elements left over, the same cells would give −1.70 J/m², or less if those elements reacted in turn", "the valence edge is the highest level on the k-mesh, without spin–orbit coupling, so the gap and the hole barrier may be a little over this method's converged values"]}, "run_times": ["structure search with the learned potential PET-MAD, 3 runs (114 to 115 atoms): 518 to 569 s each on 16 vCPUs (AMD EPYC).", "r²SCAN relaxation, 2 runs (114 to 115 atoms): 217 to 253 s each on 16 vCPUs (AMD EPYC, Intel Xeon).", "r²SCAN single point (115 atoms): 713 s on 16 vCPUs (Intel Xeon).", "r²SCAN single point (114 atoms): 148 s on 16 vCPUs (Intel Xeon)."]}